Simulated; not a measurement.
{"formula": "RbMg2Cd2Sb3", "space_group": "Pmmm", "property": "electric field gradients and quadrupole couplings", "method": {"name": "r²SCAN+rVV10", "program": "dft", "known_error": "In our tests on 74 crystals, 83 quadrupole couplings of various elements lay typically 10% from the measured ones, and within 25% four times in five, though small ones can be far off."}, "notes": ["The gradients are for atoms at rest. Vzz is the tensor's principal value of largest size. A coupling is the size of eQVzz/h, for the isotope's tabulated quadrupole moment Q (Stone, IAEA, INDC(NDS)-0833, 2021). A site's number counts its element's sites in the structure's order.", "Spin–orbit coupling is left out, which can move the gradients at and beside Sb. In our tests it moved some heavy elements' by next to nothing, and Bi's in Bi₂Se₃ by over half.", "The remaining notes are on the crystal's structure and ground state.", "Without spin–orbit coupling, a narrow gap in r²SCAN+rVV10 of a compound of Sb, Te, Hg or Tl can be too wide as well as too narrow.", "With spin–orbit coupling a gap in r²SCAN+rVV10 is usually too narrow, so it needn't be nearer the real one than the gap without."], "caution": "Some of these results are doubtful; see the notes after them.", "values": {"sites": {"Rb": {"Vzz_1e21_V_per_m2": -0.56, "asymmetry": 0.19, "isotope": "87Rb", "quadrupole_coupling_size_MHz": 1.81, "highest_NQR_line_MHz": 0.911}, "Mg": {"Vzz_1e21_V_per_m2": -1.05, "asymmetry": 0.85, "isotope": "25Mg", "quadrupole_coupling_size_MHz": 5.05, "highest_NQR_line_MHz": 1.37}, "Cd": {"Vzz_1e21_V_per_m2": -10.3, "asymmetry": 0.3}, "Sb1": {"Vzz_1e21_V_per_m2": -10.9, "asymmetry": 0.54, "Vzz_axis": "along a", "isotope": "121Sb", "quadrupole_coupling_size_MHz": 142, "highest_NQR_line_MHz": 40.7}, "Sb2": {"Vzz_1e21_V_per_m2": -12.4, "asymmetry": 0.71, "Vzz_axis": "along b", "isotope": "121Sb", "quadrupole_coupling_size_MHz": 162, "highest_NQR_line_MHz": 45.1}}}, "structure": {"cell": {"a": 4.654, "b": 4.693, "c": 11.231}, "sites": [["Rb", "1a", 0, 0, 0], ["Mg", "2s", 0.5, 0, 0.3357], ["Cd", "2r", 0, 0.5, 0.334], ["Sb", "1c", 0, 0, 0.5], ["Sb", "2t", 0.5, 0.5, 0.1905]], "relaxed_in": "r²SCAN+rVV10", "starting_structure": "a calculated one from the Open Quantum Materials Database"}, "ground_state": {"method": "r²SCAN+rVV10", "program": "dft", "energy_above_hull_meV_per_atom": 0, "magnetic_order": "none"}, "notes_on_the_results": {"notes": ["By Löwdin's projections, Sb1's p orbital along the axis of Vzz holds 1.68 electrons, and the two across it 1.60 each on average; Sb2's p orbital along the axis of Vzz holds 1.61 electrons, and the two across it 1.49 each on average. These counts move charge from anions to cations, so they compare only between sites with like neighbours, and to about 0.03 electron. In our tests an imbalance of under 0.2 electron followed the gradient poorly.", "Where the asymmetry is near 1, Vzz's sign and axis say little."]}, "run_times": {"this_property": ["r²SCAN+rVV10 single point with electric field gradients (8 atoms, 168 k-points): 36 s on 4 vCPUs (Intel Xeon).", "r²SCAN+rVV10 single point (8 atoms, 168 k-points): 44 s on 4 vCPUs (Intel Xeon).", "Together these used 5.3 vCPU-minutes."]}}